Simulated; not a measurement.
{"formula": "Zr5Ni4Al", "space_group": "P4/m", "property": "phonon-limited electrical resistivity", "method": {"name": "Harmonic phonons and their coupling to the electrons by linear response in r²SCAN, without spin–orbit coupling, and then the Boltzmann equation, whose result our own script scales to the converged plasma energy", "program": "dft", "known_error": "In our tests it gave 0.35 to 1.6 times the measured resistivities of 37 compounds, and typically 0.85 times."}, "notes": ["The mesh of phonons stands for a supercell 12 Å wide. The electrons' smearing of 0.4 eV, with which the phonons were calculated, can hide a weak charge-density wave. For the sums over the Fermi surface, the phonons and their coupling were interpolated onto a much denser mesh.", "The resistivity that is given without an axis is the inverse of the conductivity's mean over directions, the mean free path is a mean too, and the plasma energy a root mean square.", "In our tests on 20 superconductors, λ in r²SCAN was typically 1.5 times the value inferred from experiment."], "caution": "Some of these results are doubtful; see the notes after them.", "values": {"resistivity_300K_microohm_cm": 77, "resistivity_by_axis_300K_microohm_cm": {"a": 110, "c": 50}, "resistivity_rise_300K_percent_per_K": 0.35, "resistivity_77K_microohm_cm": 14, "resistivity_of_8nm_wire_along_best_of_three_axes_300K_microohm_cm": 60, "current_weighted_mean_free_path_300K_nm": 3.1, "drude_lifetime_300K_fs": 8.7, "electronic_thermal_conductivity_by_wiedemann_franz_300K_W_per_m_K": 9.5, "plasma_energy_eV": 2.7, "plasma_energy_by_axis_eV": {"a": 2.3, "c": 3.4}, "root_mean_square_fermi_speed_1e6_m_per_s": 0.28, "states_of_both_spins_at_fermi_level_per_eV_per_atom": 0.62, "electron_phonon_coupling_lambda": 0.49, "transport_electron_phonon_coupling": 0.49, "phonon_energy_below_which_half_of_the_transport_coupling_lies_meV": 14, "phonon_energy_below_which_half_of_the_resistivity_at_77K_lies_meV": 12}, "structure": {"cell": {"a": 7.166, "c": 3.311}, "sites": [["Zr", "1a", 0, 0, 0], ["Zr", "4k", 0.1878, 0.3525, 0.5], ["Ni", "4j", 0.1224, 0.632, 0], ["Al", "1c", 0.5, 0.5, 0]], "relaxed_in": "r²SCAN", "starting_structure": "a calculated one from the Materials Project"}, "ground_state": {"method": "r²SCAN", "program": "dft", "energy_above_hull_meV_per_atom": 15, "magnetic_order": "none"}, "notes_on_the_results": {"notes": ["In μΩ cm, the resistivity is 1207 times the transport coupling, λ_tr, over the square of the plasma energy in eV, times 0.97 for how fully 300 K excites the phonons, and times 0.99 for the rest: the current favours the states that scatter least, and the bands change within kT of the Fermi level. The rise with temperature and the value at 77 K are by Ziman's formula, which at 77 K lay 10 to 80% above the full Boltzmann equation in our tests.", "The wire is a square one along c, the best of three directions at right angles, whose walls scatter every electron diffusely. Wires in other directions may differ: in our two tests on cubic metals, they gave up to 7% more in NiAl, and about twice as much in ReO₃.", "The mean free path isn't scaled to the converged plasma energy, and its convergence with the mesh for the Fermi surface wasn't checked. With an eighth of the points on the mesh for the Fermi surface, the resistivity comes out within 1%, and the wire's differs by under 1%. The full mesh's density of states is within 3% of the converged one. The phonons' own mesh wasn't refined. At q = (0.5, 0, 0) and q = (0.5, 0, 0.5) in the reciprocal axes of the cell that is given, where a distortion would double the primitive cell, the phonons are merely interpolated, so an instability there could be missed.", "The remaining notes are on the crystal's structure and ground state.", "Learned potentials relaxed some other structures of this formula and put them higher, and DFT didn't calculate them, so one may still be lower."]}, "run_times": {"this_property": ["r²SCAN single point, 2 runs (10 atoms): 6 s (72 k-points) and 16 s (500 k-points) on 4 vCPUs (AMD EPYC).", "r²SCAN relaxation (10 atoms, 216 k-points, 4 steps): 7 s on 16 vCPUs (AMD EPYC).", "r²SCAN DFPT electron–phonon coupling with its ground state, Boltzmann resistivity and Eliashberg equations (10 atoms, 216 k-points, 8-point q-mesh, 4,096-point fine k- and q-mesh): 44 min on 60 vCPUs (Intel Xeon).", "Together these used 44 vCPU-hours."]}}